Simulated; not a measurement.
{"material": "amorphous In₂O₃ on 4H-SiC", "family": "amorphous insulators on GaN and silicon carbide", "design": {"channel": "4H-SiC", "host": "In", "guest": null, "share": 0.4, "nitrogen": 0}, "what": "one cell of amorphous In₂O₃", "formula": "In46O69", "method": "Quenched from the melt with the learned potential PET-MAD, which also gave the vibrations, and relaxed with its cell in r²SCAN (our DFT code). The gap with vibrations is from one snapshot, so its difference from the gap at rest is noisy. A gap is at Γ. It passes over one filled level for every 20 anions, and up to as many empty ones that are spread over fewer than ten atoms. The optical permittivity is from r²SCAN in VASP.", "check_against_measurements": {"summary": "Barriers for holes were compared with 18 photoemission values from three groups, mostly of simple oxides on GaN. A change of insulator within one group's values was 0.63 eV off, against 1.03 eV for predicting no change, but among the metal oxides alone it was hardly better than predicting no change. Barriers for electrons failed the same check (1.6 eV off, no better than no change), and oxynitrides, the interface's own dipole and the other properties are unchecked.", "properties": {"barrier for holes": {"bar": "missed, with an error in a change of 0.63 eV, where 0.5 was allowed and predicting no change gives 1.03", "least_change_taken_as_resolved": "0.65 eV"}}, "failed": {"barrier for electrons": "an error in a change of 1.63 eV, against a bar of 0.50 and 1.60 for predicting no change"}}, "caveats": ["The hybrid's gaps of these glasses can miss those of real films by about 2 eV either way. Silica's is 9.9 eV against a measured 8.9 (Afanas'ev and Stesmans, 2000), and MgO's barriers on GaN are 2.3 eV for holes and 0.1 for electrons, against a measured 1.2 and 2.8 (Supardan and colleagues, 2019)."], "caution": "Some of these results are doubtful; see the notes after them.", "quench_ps": 13.8, "partly_crystallised": false, "density_g_cm3": 6.648, "optical_permittivity_zz": 4.502, "gap_ev": {"r2scan": 1.05, "hse06": 1.971, "dielectric_dependent_pbe0": 2.439, "dielectric_dependent_pbe0_with_vibrations": 2.439}, "cations": {"In": {"anions_around": 5.435, "median_bond_angstrom": 2.158}}, "largest_force_left_ev_angstrom": 0.045, "structure_from_learned_potential": {"lattice_angstrom": [[11.686, 0.0, 0.0], [0.0, 11.686, 0.0], [0.0, 0.0, 11.686]], "sites_fractional": [["O", 0.2034, 0.6648, 0.7234], ["In", 0.8951, 0.4067, 0.5234], ["In", 0.8075, 0.8668, 0.3126], ["O", 0.5504, 0.1406, 0.9325], ["O", 0.6969, 0.8973, 0.9341], ["O", 0.4934, 0.5498, 0.6961], ["O", 0.6014, 0.6134, 0.0474], ["In", 0.4586, 0.9219, 0.6449], ["O", 0.0195, 0.3216, 0.3971], ["O", 0.3801, 0.7609, 0.5791], ["O", 0.4487, 0.6907, 0.2927], ["O", 0.5905, 0.0602, 0.661], ["O", 0.2519, 0.391, 0.7034], ["O", 0.0724, 0.5644, 0.5406], ["O", 0.8926, 0.8481, 0.6672], ["In", 0.163, 0.4079, 0.4754], ["In", 0.7415, 0.9437, 0.6345], ["O", 0.4038, 0.6503, 0.922], ["O", 0.2253, 0.235, 0.4732], ["In", 0.38, 0.6742, 0.745], ["In", 0.3139, 0.5834, 0.3064], ["In", 0.1508, 0.5762, 0.0514], ["In", 0.6367, 0.2307, 0.5736], ["In", 0.4731, 0.164, 0.7691], ["In", 0.2649, 0.3506, 0.1726], ["O", 0.206, 0.186, 0.1968], ["In", 0.8597, 0.1331, 0.4373], ["In", 0.5872, 0.7492, 0.9098], ["In", 0.999, 0.4383, 0.2505], ["O", 0.3122, 0.516, 0.4907], ["O", 0.8762, 0.4906, 0.3712], ["O", 0.0887, 0.1206, 0.7016], ["O", 0.9363, 0.8016, 0.9672], ["O", 0.8483, 0.0619, 0.7462], ["O", 0.1877, 0.4521, 0.3029], ["In", 0.7402, 0.5998, 0.3611], ["O", 0.7144, 0.0162, 0.1939], ["O", 0.789, 0.138, 0.9836], ["O", 0.7615, 0.981, 0.4549], ["In", 0.3571, 0.0954, 0.4573], ["O", 0.8315, 0.7347, 0.4356], ["In", 0.8214, 0.5341, 0.8056], ["O", 0.0225, 0.3643, 0.6439], ["O", 0.6492, 0.4886, 0.2573], ["In", 0.0357, 0.9604, 0.6265], ["O", 0.5008, 0.8393, 0.0534], ["O", 0.6928, 0.6557, 0.8034], ["O", 0.4208, 0.2449, 0.613], ["In", 0.9428, 0.2232, 0.7306], ["In", 0.9348, 0.696, 0.5716], ["In", 0.2258, 0.3363, 0.8783], ["In", 0.106, 0.5079, 0.7157], ["O", 0.3522, 0.3512, 0.9989], ["O", 0.6082, 0.2867, 0.7413], ["O", 0.5948, 0.3828, 0.9798], ["In", 0.454, 0.5074, 0.0239], ["O", 0.104, 0.3971, 0.1008], ["In", 0.125, 0.863, 0.3447], ["In", 0.8762, 0.6775, 0.0782], ["O", 0.2105, 0.8719, 0.1773], ["O", 0.6544, 0.2641, 0.1679], ["In", 0.8093, 0.1719, 0.1591], ["In", 0.4958, 0.2447, 0.0767], ["O", 0.0119, 0.0205, 0.9836], ["O", 0.4428, 0.8379, 0.812], ["In", 0.5767, 0.7301, 0.1814], ["In", 0.7135, 0.4426, 0.1019], ["O", 0.3223, 0.0375, 0.6256], ["O", 0.8267, 0.2479, 0.5818], ["O", 0.1227, 0.9091, 0.7766], ["O", 0.9694, 0.6285, 0.7552], ["O", 0.1117, 0.4838, 0.8966], ["In", 0.5755, 0.329, 0.3246], ["O", 0.62, 0.8507, 0.3106], ["In", 0.2392, 0.2042, 0.6502], ["O", 0.7617, 0.7133, 0.2038], ["In", 0.3346, 0.8227, 0.9734], ["O", 0.2973, 0.1764, 0.8243], ["O", 0.4766, 0.1719, 0.3571], ["In", 0.6964, 0.2557, 0.887], ["O", 0.4765, 0.9545, 0.4571], ["O", 0.0137, 0.605, 0.1612], ["O", 0.228, 0.0166, 0.3534], ["In", 0.2931, 0.032, 0.1693], ["O", 0.0802, 0.8162, 0.5225], ["In", 0.5085, 0.7774, 0.4391], ["O", 0.8501, 0.3506, 0.8377], ["O", 0.5795, 0.383, 0.4955], ["In", 0.1029, 0.158, 0.3484], ["O", 0.8417, 0.5273, 0.9866], ["In", 0.1505, 0.0637, 0.8727], ["O", 0.9744, 0.8691, 0.2412], ["O", 0.0686, 0.2444, 0.8884], ["O", 0.8736, 0.3494, 0.1318], ["O", 0.8068, 0.5422, 0.619], ["O", 0.4651, 0.0758, 0.1439], ["In", 0.0641, 0.8831, 0.0809], ["In", 0.4317, 0.4229, 0.5907], ["In", 0.0627, 0.7575, 0.8305], ["In", 0.2147, 0.6913, 0.539], ["O", 0.6936, 0.1939, 0.4004], ["In", 0.5998, 0.9988, 0.0469], ["O", 0.4417, 0.3696, 0.2014], ["O", 0.5997, 0.6263, 0.4658], ["In", 0.5998, 0.0381, 0.3427], ["O", 0.167, 0.743, 0.9787], ["O", 0.6125, 0.8181, 0.6195], ["O", 0.9344, 0.1346, 0.2741], ["In", 0.8544, 0.9807, 0.908], ["In", 0.9723, 0.3665, 0.9805], ["O", 0.0148, 0.0568, 0.4779], ["O", 0.2668, 0.9867, 0.9885], ["In", 0.6423, 0.6349, 0.6335], ["O", 0.2119, 0.7114, 0.3657], ["O", 0.3085, 0.552, 0.1261]]}, "structure_after_r2scan": {"lattice_angstrom": [[11.566, -0.044, 0.257], [-0.044, 11.575, 0.098], [0.257, 0.098, 11.92]], "sites_fractional": [["O", 0.2025, 0.6638, 0.7215], ["In", 0.8941, 0.4133, 0.5246], ["In", 0.8092, 0.869, 0.3129], ["O", 0.55, 0.1398, 0.9343], ["O", 0.6991, 0.8919, 0.9391], ["O", 0.4866, 0.5501, 0.6944], ["O", 0.606, 0.616, 0.0504], ["In", 0.4513, 0.9263, 0.6434], ["O", 0.0165, 0.3183, 0.3963], ["O", 0.3794, 0.7606, 0.5811], ["O", 0.4556, 0.6816, 0.2995], ["O", 0.5844, 0.0618, 0.6626], ["O", 0.2536, 0.3903, 0.7028], ["O", 0.0696, 0.566, 0.5423], ["O", 0.8922, 0.8565, 0.6622], ["In", 0.1588, 0.4047, 0.4725], ["In", 0.7388, 0.9486, 0.637], ["O", 0.4125, 0.651, 0.9202], ["O", 0.2269, 0.2332, 0.4735], ["In", 0.3782, 0.6792, 0.7491], ["In", 0.3148, 0.5793, 0.301], ["In", 0.1546, 0.5763, 0.0491], ["In", 0.6291, 0.2368, 0.5749], ["In", 0.4775, 0.1677, 0.7773], ["In", 0.2658, 0.3514, 0.168], ["O", 0.2066, 0.1856, 0.1984], ["In", 0.857, 0.1387, 0.4386], ["In", 0.5857, 0.7494, 0.9119], ["In", 0.9981, 0.4337, 0.2484], ["O", 0.3083, 0.5137, 0.487], ["O", 0.8756, 0.488, 0.3704], ["O", 0.0856, 0.1237, 0.7037], ["O", 0.9401, 0.8014, 0.968], ["O", 0.8321, 0.0701, 0.7567], ["O", 0.1864, 0.4495, 0.3007], ["In", 0.7423, 0.6013, 0.3595], ["O", 0.7177, 0.0133, 0.1977], ["O", 0.7788, 0.129, 0.9917], ["O", 0.7588, 0.9819, 0.4558], ["In", 0.3491, 0.0866, 0.4478], ["O", 0.8416, 0.7341, 0.4302], ["In", 0.8177, 0.5335, 0.808], ["O", 0.0248, 0.3637, 0.6363], ["O", 0.6542, 0.4877, 0.2586], ["In", 0.0483, 0.9621, 0.6237], ["O", 0.4982, 0.8403, 0.0558], ["O", 0.6866, 0.6518, 0.8037], ["O", 0.4275, 0.2437, 0.6193], ["In", 0.9371, 0.2234, 0.7224], ["In", 0.9335, 0.7021, 0.5717], ["In", 0.2339, 0.3375, 0.8767], ["In", 0.1039, 0.5053, 0.7147], ["O", 0.3568, 0.3508, 0.9958], ["O", 0.6146, 0.289, 0.7444], ["O", 0.6031, 0.3818, 0.9812], ["In", 0.4605, 0.5075, 0.0215], ["O", 0.1073, 0.3968, 0.0985], ["In", 0.1238, 0.853, 0.3382], ["In", 0.8757, 0.6747, 0.077], ["O", 0.2163, 0.8614, 0.1719], ["O", 0.6555, 0.2609, 0.1707], ["In", 0.815, 0.1686, 0.1594], ["In", 0.5, 0.2441, 0.0796], ["O", 0.0053, 0.0247, 0.9895], ["O", 0.4328, 0.8462, 0.8125], ["In", 0.5784, 0.733, 0.1819], ["In", 0.7154, 0.4389, 0.1038], ["O", 0.3027, 0.0291, 0.6125], ["O", 0.8219, 0.2517, 0.5814], ["O", 0.1129, 0.913, 0.7806], ["O", 0.968, 0.6289, 0.756], ["O", 0.1161, 0.4869, 0.8945], ["In", 0.5724, 0.3287, 0.3245], ["O", 0.6191, 0.8495, 0.3126], ["In", 0.2437, 0.2022, 0.6489], ["O", 0.7635, 0.7158, 0.2053], ["In", 0.3354, 0.8285, 0.9771], ["O", 0.2987, 0.1727, 0.8208], ["O", 0.474, 0.1693, 0.3514], ["In", 0.7015, 0.2491, 0.885], ["O", 0.476, 0.9537, 0.4603], ["O", 0.0118, 0.6022, 0.1583], ["O", 0.2234, 0.0103, 0.3466], ["In", 0.2904, 0.0296, 0.1663], ["O", 0.0857, 0.8179, 0.5208], ["In", 0.5068, 0.7741, 0.4411], ["O", 0.8556, 0.3499, 0.8373], ["O", 0.5731, 0.3867, 0.491], ["In", 0.1026, 0.1567, 0.3498], ["O", 0.8449, 0.5258, 0.9847], ["In", 0.144, 0.0685, 0.873], ["O", 0.979, 0.8716, 0.2383], ["O", 0.0744, 0.2467, 0.8903], ["O", 0.8773, 0.3463, 0.1303], ["O", 0.8074, 0.5457, 0.6226], ["O", 0.4631, 0.0736, 0.1408], ["In", 0.0699, 0.8845, 0.0767], ["In", 0.4249, 0.4263, 0.5899], ["In", 0.0663, 0.7524, 0.8316], ["In", 0.2178, 0.6883, 0.5376], ["O", 0.69, 0.1977, 0.4046], ["In", 0.6071, 0.001, 0.0503], ["O", 0.4429, 0.3728, 0.1981], ["O", 0.6056, 0.6297, 0.4721], ["In", 0.6037, 0.039, 0.3478], ["O", 0.1709, 0.7425, 0.9738], ["O", 0.6098, 0.8205, 0.6281], ["O", 0.9345, 0.1338, 0.2765], ["In", 0.8567, 0.9778, 0.9086], ["In", 0.9769, 0.3702, 0.9779], ["O", 0.0114, 0.0646, 0.4848], ["O", 0.2519, 0.9887, 0.9913], ["In", 0.6412, 0.6371, 0.6367], ["O", 0.2168, 0.7085, 0.3667], ["O", 0.3113, 0.555, 0.1231]]}, "notes_on_the_results": {"known_limit": "Against 12 measured cases on GaN and SiC, ten of this method's conduction edges were within about 0.8 eV, as often high as low. MgO's was about 3 eV too low, and that of an oxide of Al and Ti 1.5 eV too high. So a change in the barrier for electrons between insulators was no better than predicting none. "}, "run_times": ["r²SCAN and HSE06 on the channel's crystal in our DFT code (8 atoms): 8 s on 16 vCPUs (Intel Xeon).", "melt, quench and vibrations of the glass with PET-MAD, 6 runs (115 atoms): 1,498 to 3,510 s each on 4 vCPUs (AMD EPYC, Intel Xeon).", "r²SCAN relaxation of the glass in our DFT code, 6 runs (115 atoms): 99 to 531 s each on 16 vCPUs (AMD EPYC, Intel Xeon).", "levels of the glass in our DFT code, once with HSE06 and twice with dielectric-dependent PBE0, 6 runs (115 atoms): 359 to 813 s each on 16 vCPUs (AMD EPYC, Intel Xeon).", "melt and quench of the insulator on the channel with PET-MAD, 10 runs (290 atoms): 817 to 3,696 s each on 16 vCPUs (AMD EPYC, Intel Xeon).", "r²SCAN relaxation of the stack in our DFT code, 10 runs (386 atoms): 225 to 794 s each on 16 vCPUs (AMD EPYC, Intel Xeon)."]}